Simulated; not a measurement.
{"material": "amorphous Zr₆₇Cu₃₃", "family": "amorphous metals", "design": {"base": "Zr", "second": "Cu", "second_percent": 33, "third": null, "third_percent": 0, "fourth": null, "fourth_percent": 0}, "nominal_atomic_percent": {"Cu": 33.0, "Zr": 67.0}, "method": "One cell of this glass, which learned potentials quenched from the melt and DFT then relaxed. One cell's values scatter about the glass's. So fast a quench leaves more disorder than a real glass has, and the composition may really crystallise or unmix. VASP then calculated the cells in r²SCAN at one k-point, without spin. A cell counts as relaxed if no force is over 0.15 eV/Å. For the moduli, our DFT code relaxed the atoms of this cell further, to a tolerance of 0.01 eV/Å, in r²SCAN at one k-point, at VASP's volume and with spin treated as in VASP. Atoms moved by up to 0.43 Å, so the moduli are of a slightly different structure from the other values'. Our DFT code then relaxed the atoms again under each of six strains, at ±1%. A cell gives no moduli if an atom then moves by over 0.15 Å. One k-point is coarse for a metal, so a finer mesh could move the moduli either way. The moduli are Voigt's averages, an upper bound. Neighbours are counted within the mean of their solid-angle shells, and their means are over the atoms. The mean bond length averages each kind of bond's median. The formation energy is from the elements' crystals and molecules, whose runs had their own cutoff and k-meshes, with no correction.", "check_against_measurements": {"summary": "Against measurements on amorphous metals, this method's mean error, and its root-mean-square error in a change, were: density 3% high and 9% (31 cases); Young's modulus 9% low and 17% (58 cases, and 2 with no value). Over amorphous materials of all sorts, they were 1% high and 2% for 50 bond lengths, and 1% high and 13% for 53 coordination numbers. No formation energy or thermal conductivity was compared. Magnetisations were compared almost only for alloys rich in Fe, Co and Ni. The spins start parallel, so a dilute alloy can keep a moment here and really be no ferromagnet, as Co₄₅Y₅₅ did, with 0.12 T. Moduli for which DFT relaxed the atoms under strain, as here, weren't compared with measurements. In those that were, a learned potential proposed how the atoms shift, which relaxes them less fully, and so gives stiffer values. So this record's method is probably further below measured moduli, on average, than that comparison shows.", "properties": {"density": {"bar": "missed, with an error in a change of 9%, against a bar of 5.5% and 80% for predicting no change", "least_change_taken_as_resolved": "10%"}, "Young's modulus": {"bar": "unchecked", "least_change_taken_as_resolved": "22%"}}}, "atoms_in_the_cell": {"Cu": 32, "Zr": 65}, "density_g_per_cm3": 7.035, "youngs_modulus_gpa": 61.13, "mean_coordination": 12.289, "mean_bond_length_angstrom": 3.036, "formation_energy_ev_per_atom": 0.004, "bulk_modulus_gpa": 105.625, "shear_modulus_gpa": 21.777, "failures": [], "structure_from_the_learned_potential": {"cubic_cell_side_angstrom": 12.35, "positions_angstrom": {"Cu": [[5.638, 7.064, 5.642], [10.446, 11.583, 8.926], [6.474, 6.685, 9.543], [8.642, 5.444, 9.351], [12.213, 11.494, 4.494], [9.858, 9.773, 2.878], [9.373, 2.234, 4.822], [8.41, 7.828, 2.105], [9.415, 3.187, 2.083], [8.593, 10.37, 9.868], [8.981, 7.945, 8.889], [3.664, 0.35, 9.195], [11.116, 5.899, 11.931], [6.964, 8.203, 7.461], [11.425, 11.158, 6.796], [3.772, 10.217, 8.257], [7.262, 3.026, 5.955], [11.244, 11.751, 11.305], [4.939, 4.799, 8.879], [2.453, 11.619, 1.283], [11.279, 1.771, 0.245], [10.245, 7.117, 3.58], [1.494, 2.473, 5.484], [11.361, 3.991, 4.836], [11.567, 8.91, 7.892], [9.705, 5.732, 1.599], [4.114, 0.669, 0.033], [5.846, 0.725, 10.378], [1.218, 0.07, 6.423], [5.978, 7.707, 3.249], [0.877, 6.838, 11.306], [3.583, 10.489, 4.009]], "Zr": [[7.087, 2.352, 3.382], [1.669, 2.003, 1.279], [11.132, 8.039, 1.212], [1.875, 9.834, 6.204], [11.217, 9.071, 5.148], [4.026, 2.668, 10.596], [0.895, 11.351, 8.993], [8.087, 8.088, 4.845], [0.181, 4.257, 7.261], [3.715, 10.677, 10.909], [1.159, 9.757, 12.145], [8.783, 0.51, 10.823], [8.6, 0.988, 7.426], [7.06, 5.479, 7.17], [6.212, 11.576, 8.279], [6.341, 8.082, 0.473], [3.277, 7.486, 4.424], [11.01, 9.1, 10.463], [11.208, 1.833, 9.404], [1.132, 9.446, 3.02], [3.286, 4.776, 6.415], [5.416, 9.694, 5.71], [9.477, 3.718, 11.737], [8.711, 7.014, 11.474], [11.748, 11.605, 1.633], [1.59, 6.991, 1.554], [1.111, 7.036, 6.996], [6.821, 2.213, 0.169], [1.918, 2.157, 8.235], [4.254, 2.29, 4.695], [9.02, 10.047, 0.236], [9.651, 3.757, 7.416], [8.876, 10.143, 7.107], [6.402, 11.359, 0.05], [3.781, 12.274, 6.454], [1.709, 8.54, 9.418], [4.013, 9.423, 1.611], [6.34, 9.185, 9.961], [11.948, 4.464, 1.644], [7.221, 5.132, 1.719], [0.391, 3.68, 10.887], [3.762, 7.491, 11.225], [11.45, 1.428, 6.387], [5.308, 2.321, 7.594], [2.326, 5.331, 9.245], [5.559, 4.874, 4.295], [8.884, 0.479, 1.626], [11.621, 1.882, 3.23], [11.326, 6.103, 9.352], [1.347, 0.642, 11.224], [0.28, 6.385, 4.254], [8.852, 4.944, 4.35], [4.584, 3.113, 1.69], [7.083, 10.341, 2.882], [2.608, 4.684, 0.032], [6.666, 0.029, 5.395], [2.105, 4.199, 3.447], [9.624, 11.887, 4.459], [5.854, 5.07, 11.504], [10.13, 6.698, 6.635], [4.925, 0.111, 2.618], [4.204, 7.551, 7.839], [1.988, 0.335, 3.781], [7.305, 3.051, 9.56], [4.351, 6.221, 1.746]]}}, "structure_relaxed_by_dft": {"cubic_cell_side_angstrom": 12.341, "positions_angstrom": {"Cu": [[5.538, 7.052, 5.681], [10.468, 11.721, 8.744], [6.453, 6.721, 9.528], [8.579, 5.445, 9.317], [12.229, 11.371, 4.362], [9.891, 9.746, 2.87], [9.315, 2.159, 4.935], [8.48, 7.789, 2.083], [9.261, 3.159, 1.946], [8.637, 10.526, 9.683], [8.992, 7.986, 8.867], [3.676, 0.388, 9.144], [11.345, 5.84, 12.067], [7.006, 8.207, 7.421], [11.477, 11.025, 6.668], [3.738, 10.247, 8.247], [7.247, 3.045, 5.951], [11.224, 11.761, 11.162], [4.975, 4.792, 8.852], [2.447, 11.597, 1.201], [11.197, 1.79, 0.238], [10.403, 7.019, 3.459], [1.405, 2.542, 5.475], [11.361, 3.794, 4.993], [11.568, 8.899, 7.865], [9.683, 5.702, 1.507], [4.129, 0.729, 0.045], [5.845, 0.718, 10.353], [1.201, 0.085, 6.231], [5.927, 7.714, 3.28], [0.96, 6.892, 11.321], [3.581, 10.526, 4.036]], "Zr": [[7.05, 2.281, 3.42], [1.699, 1.96, 1.28], [11.082, 8.09, 1.083], [1.844, 9.83, 6.219], [11.337, 8.906, 5.028], [3.975, 2.719, 10.623], [0.877, 11.371, 8.913], [8.109, 7.963, 4.781], [0.192, 4.206, 7.409], [3.736, 10.771, 10.92], [1.135, 9.784, 12.083], [8.765, 0.565, 10.862], [8.537, 1.005, 7.524], [7.096, 5.499, 7.099], [6.217, 11.488, 8.247], [6.387, 8.065, 0.499], [3.162, 7.481, 4.455], [10.962, 9.139, 10.403], [11.17, 1.953, 9.445], [1.209, 9.484, 2.886], [3.23, 4.845, 6.437], [5.435, 9.65, 5.677], [9.452, 3.809, 11.647], [8.725, 6.986, 11.447], [11.707, 11.579, 1.533], [1.364, 6.833, 1.748], [1.104, 7.041, 7.207], [6.778, 2.268, 0.177], [1.893, 2.087, 8.207], [4.189, 2.303, 4.72], [8.944, 10.036, 0.101], [9.623, 3.784, 7.424], [8.865, 10.148, 6.929], [6.45, 11.363, 0.095], [3.778, 12.265, 6.415], [1.738, 8.615, 9.458], [4.13, 9.51, 1.665], [6.443, 9.225, 10.004], [11.809, 4.307, 1.813], [7.204, 5.191, 1.83], [0.395, 3.658, 10.906], [3.795, 7.539, 11.243], [11.382, 1.339, 6.533], [5.275, 2.303, 7.563], [2.402, 5.341, 9.331], [5.508, 4.88, 4.3], [8.85, 0.493, 1.649], [11.563, 1.789, 3.28], [11.266, 6.095, 9.45], [1.331, 0.691, 11.174], [0.321, 6.091, 4.57], [9.031, 4.855, 4.32], [4.622, 3.21, 1.756], [7.169, 10.266, 2.905], [2.49, 4.681, 0.088], [6.73, 12.323, 5.408], [2.145, 4.202, 3.431], [9.687, 11.88, 4.417], [5.842, 5.123, 11.51], [10.101, 6.714, 6.641], [4.935, 0.128, 2.597], [4.222, 7.601, 7.901], [1.979, 0.358, 3.715], [7.214, 3.015, 9.585], [4.294, 6.319, 1.692]]}}, "run_times": ["tight r²SCAN relaxation in our DFT code, 6 runs (97 to 103 atoms): 71 to 141 s each on 16 vCPUs (AMD EPYC, Intel Xeon).", "r²SCAN relaxations in our DFT code at a strain of each sign, 21 runs (97 to 103 atoms): 78 to 438 s each on 16 vCPUs (AMD EPYC, Intel Xeon)."]}